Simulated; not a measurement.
{"formula": "TeO3", "space_group": "P6_322", "property": "piezoelectric response", "method": {"name": "r²SCAN, from the Berry phases and stresses of strained cells, the Born charges and the vibrations at Γ, at 0 K", "program": "dft", "known_error": "In our tests of r²SCAN on three crystals like wurtzite, d₃₃ was 2 to 20% from the measured one, and a soft crystal's coefficients, or those whose electrons' and atoms' parts largely cancel, can be much further off."}, "notes": ["The coefficients are the independent ones of one domain, in Voigt's notation, with x along a and y in the plane of a and b. e is for a held strain, and d for a free crystal. Both change sign in the inverted crystal.", "The values leave out spin–orbit coupling."], "structure": {"cell": {"a": 4.77, "c": 4.45}, "sites": [["Te", "2c", "1/3", "2/3", 0.25], ["O", "6g", 0.3395, 0, 0]], "relaxed_in": "r²SCAN", "starting_structure": "a calculated one from the Open Quantum Materials Database"}, "values": {"largest_longitudinal_e_C_per_m2": 0.0, "largest_longitudinal_d_pC_per_N": 0.0, "largest_shear_d_pC_per_N": 7.0, "size_of_hydrostatic_d_pC_per_N": 0.0, "largest_longitudinal_g_mV_m_per_N": 0.0, "largest_thickness_coupling_k2_percent": 0.0, "largest_shear_thickness_coupling_k2_percent": 2.2, "largest_clamped_film_e31f_C_per_m2": 1.16, "largest_harvesting_figure_GPa": 13.5, "e_C_per_m2": {"e14": 1.16}, "d_pC_per_N": {"d14": 7.0}, "elastic_constants_GPa": {"C11": 264, "C12": 86.9, "C13": 104, "C33": 349, "C44": 166}}, "ground_state": {"method": "r²SCAN", "program": "dft", "energy_above_hull_meV_per_atom": 76, "magnetic_order": "none"}, "notes_on_the_results": {"notes": ["Its symmetry allows a shear response alone, and no longitudinal one. Of e₁₄, +0.48 comes from the electrons with the atoms held, and +0.68 from the atoms' shifts, to which the vibration at 296 cm⁻¹ (87% O and 13% Te, by kinetic energy) gives +0.78.", "A plate's most nearly longitudinal thickness vibration has a coupling k² of under 0.1%, however the plate is cut. A shear thickness vibration's k² is up to 2.2%, with the normal along any direction 52° from c. Its motion is along (x, y, z) = (0.00, 1.00, 0.00) if the normal lies between x and z, with an e of 0.56 C/m² in size and a stiffness at zero field of 118 GPa. The static permittivity along that normal is 13.4.", "In a film that its substrate holds in the plane, the transverse coefficient e₃₁,f, which is the charge on its faces for a stretch in the plane, is up to 1.16 C/m² in size, with the film's normal along any direction normal to c. With that normal, e₃₁,f is −1.16 C/m² for a stretch along (x, y, z) = (0.00, 0.71, −0.71) if the normal lies along x, against +1.16 for one across that. Of the −1.16, −0.48 comes from the electrons with the atoms held, and −0.68 from the atoms' shifts, to which the vibration at 296 cm⁻¹ (87% O and 13% Te, by kinetic energy) gives −0.78. The harvesting figure e₃₁,f²/ε is up to 13.5 GPa, with the normal along any direction normal to c, where the film's relative permittivity is 11.3.", "The largest shear coefficient of any cut is 7.0 pC/N in size, with the field along any direction normal to c, and the shear in the plane normal to the field. The crystal isn't polar, so an equal pressure on all sides gives no polarisation.", "The remaining notes are on the crystal's structure and ground state.", "The crystal lies 76 meV per atom above another structure of this formula, a measured one (COD 7035629) in space group R-3c.", "At its size, the gap in r²SCAN is typically 20 to 40% too narrow, by our tests, and can be under half the real one."]}, "run_times": {"this_property": ["r²SCAN DFPT Γ-point phonons, permittivity and Born charges with their ground state (8 atoms, 7×7×7 k-mesh, further k-points of its own for the field's response): 36 s on 16 vCPUs (Intel Xeon).", "r²SCAN single point with Berry-phase polarisation, 5 runs (8 atoms, 392 k-points): 14 to 30 s each on 4 vCPUs (Intel Xeon), summing to 1.7 min.", "Together these used 16 vCPU-minutes."]}}